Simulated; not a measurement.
{"material": "V on InAs(001)", "family": "semiconductors under one contact", "design": {"semiconductor": "InAs", "face": "(001)", "contact": "V"}, "name": "V on InAs(001)", "semiconductor": "InAs", "semiconductor_face": "(001)", "contact": "V", "contact_structure": "bcc", "contact_space_group": "Im-3m", "spin": "none, so any magnetic order is left out", "terminating_element": null, "segregated_element": null, "method": "Periodic cells of alternating semiconductor and contact, each with two interfaces and its own orientation of the contact, which takes the strain. The learned potential PET-MAD chose each cell's endings and arrangement. Our DFT code then relaxed all but the semiconductor's middle in r²SCAN (PAW, 480 eV). A barrier joins r²SCAN's Fermi level to the bulk's HSE06 band edges through the electrostatic potential in that middle, with spin–orbit coupling in the valence edge. It and the interface energy are means of the cell's two interfaces. The interface energy is against the bulk semiconductor and the strained contact, whose strain energy is the learned potential's, at the chemical potentials given, which are in the middle of any range that is left free, and against the pure element for any added atoms. That with no reservoir has each cell at the potentials that favour it least, of those that the two crystals allow. A relaxation has settled once its forces are under 0.12 eV/Å and the next step promises under 0.03 eV, or once they are under 0.35 eV/Å and two steps have gained under 0.03 eV.", "check_against_measurements": {"summary": "The calculated electron barriers were compared with 84 published values, for cleanly laid metals and a few silicides on 16 semiconductors, and their difference between two semiconductors under one contact was 0.42 eV off (root mean square), or 0.38 eV without two partly finished cases. Diamond, SiC, GaN and ZnO were then set aside, as their barriers had been 0.6 to 1.2 eV off in separate checks of changing the contact, and on the other eleven it was 0.30 eV off, against 0.58 eV for predicting none, with barriers that were 0.16 eV too low on average, and nearly 0.4 eV on ZnS, ZnTe and CdTe. The difference between two contacts on one III–V crystal was worse than predicting none, and so was that between two nitrides or other such compounds on Si or Ge. On Ge, counting a later comparison, six of the seven contacts that were calculated under 0.35 eV measure 0.49 to 0.60. The ordered alloys, InAs, GaSb, AlSb, AlP, BP, BAs, BeTe, CdSe, the polar faces of CdS, compound contacts on any of these but Si and Ge, hole barriers, interface energies and the effect of changing the face are unchecked.", "properties": {"electron barrier": {"bar": "missed, with an error in a change of 0.42 eV, against a bar of 0.40 and 1.50 for predicting no change, once two partly finished cases are counted", "least_change_taken_as_resolved": "0.45 eV"}}, "failed": {"a barrier's change between two contacts on one III–V crystal": "an error in a change of 0.22 eV, against a bar of 0.40 and 0.17 for predicting no change", "a barrier's change between two nitrides or other such compounds on Si or Ge": "an error in a change of 0.36 eV, against a bar of 0.40 and 0.26 for predicting no change"}}, "notes": ["arsenic's chemical potential is against its layers as r²SCAN relaxed them, which lie much further apart than in grey arsenic", "every interface is clean and at 0 K; the search lets the outer 3 to 4 Å of each crystal mix, which for a reactive metal can take up most or all of the contact, as that may be only 11 Å thick", "the search is short and can miss the lowest arrangement, and the barriers have no image lowering or band bending", "the k-mesh is shifted to leave out the zone's centre, so states at a band's very edge aren't sampled; a negative barrier means that the Fermi level lies in the band, and its size is rough", "VASP supplied the band edges' small steps from the k-mesh to the true extrema, and the spin–orbit shift"], "caution": "Some of these results are doubtful; see the notes after them.", "electron_barrier_eV": -0.38, "hole_barrier_eV": 0.63, "hse06_band_gap_eV": 0.25, "interface_energy_J_per_m2": -0.12, "interface_energy_with_no_reservoir_J_per_m2": 0.26, "values_are": "means over the cells", "cells_without_a_result": 0, "barrier_standard_error_eV": 0.14, "barrier_standard_error_is": "from the difference between a cell's two interfaces", "chemical_potentials_against_the_elements_eV": {"In": -0.39, "As": -0.39, "V": 0.0}, "cells": [{"contact_face": "(100)", "contact_strains_percent": [2.4, 2.4], "area_angstrom2": 37.3, "formula": "As20In14V36", "electron_barrier_eV": -0.41, "hole_barrier_eV": 0.66, "interface_energy_J_per_m2": -0.26, "rough_electron_barriers_at_the_semiconductors_upper_and_lower_faces_from_the_field_in_its_middle_eV": [-0.68, -0.14], "k_mesh": [4, 4, 1], "largest_force_eV_per_angstrom": 0.104, "relaxation_settled": true, "thickest_mixed_layer_angstrom": 0.0, "contact_atoms": 36, "contact_atoms_over_3.6_angstrom_from_the_semiconductors": 20, "structure_from_the_learned_potential": {"lattice_angstrom": [[4.319, 4.319, 0.0], [-4.319, 4.319, 0.0], [-0.03, -2.179, 37.092]], "species": ["V", "V", "V", "V", "V", "V", "V", "V", "V", "V", "V", "V", "As", "As", "As", "As", "In", "In", "As", "As", "In", "In", "As", "As", "In", "In", "As", "As", "In", "In", "As", "As", "In", "In", "As", "As", "In", "In", "As", "As", "In", "In", "As", "As", "As", "As", "V", "V", "V", "V", "V", "V", "V", "V", "V", "V", "V", "V", "V", "V", "V", "V", "V", "V", "V", "V", "V", "V", "V", "V"], "cartesian_positions_angstrom": [[2.154, 4.298, -15.023], [-0.006, 2.138, -15.017], [-0.006, 6.457, -15.017], [-2.164, 4.298, -15.012], [-2.168, 6.463, -13.54], [-2.168, 2.145, -13.54], [-4.331, 4.304, -13.541], [-0.004, 4.304, -13.54], [2.148, 4.31, -12.105], [-0.011, 6.47, -12.084], [-2.169, 4.309, -12.082], [-0.011, 2.151, -12.084], [-2.171, 6.47, -10.909], [-2.171, 2.15, -10.909], [-4.311, 4.31, -10.859], [-0.03, 4.31, -10.857], [3.595, 4.316, -8.218], [0.726, 4.317, -8.226], [0.002, 2.158, -6.895], [0.002, 6.473, -6.894], [-2.16, 2.16, -5.344], [2.16, 2.16, -5.344], [-2.16, 4.319, -3.818], [2.16, 4.319, -3.818], [4.319, 4.319, -2.29], [0.0, 4.319, -2.29], [0.0, 2.16, -0.764], [0.0, 6.478, -0.764], [-2.16, 2.16, 0.764], [2.16, 2.16, 0.764], [-2.16, 4.319, 2.29], [2.16, 4.319, 2.29], [4.319, 4.319, 3.818], [0.0, 4.319, 3.818], [0.0, 2.16, 5.344], [0.0, 6.478, 5.344], [2.159, 6.486, 6.841], [-2.16, 6.486, 6.841], [-2.163, 4.325, 8.411], [2.156, 4.325, 8.411], [-0.005, 0.014, 9.97], [-0.004, 4.333, 9.97], [-0.031, 6.444, 11.983], [-0.031, 2.125, 11.983], [-2.189, 4.278, 12.117], [2.13, 4.278, 12.117], [2.129, 6.438, 13.228], [2.129, 2.119, 13.228], [-0.031, 4.281, 13.242], [4.288, 4.281, 13.242], [-0.032, 2.113, 14.694], [-0.032, 6.432, 14.694], [-2.191, 4.274, 14.721], [2.128, 4.274, 14.721], [-2.191, 6.428, 16.174], [2.128, 6.428, 16.174], [-0.032, 4.269, 16.174], [-0.032, 8.588, 16.175], [-0.031, 2.108, 17.657], [-2.191, 4.268, 17.659], [2.128, 4.268, 17.659], [-0.031, 6.427, 17.657], [2.128, 6.429, 19.128], [-0.031, 8.589, 19.126], [-0.031, 4.27, 19.127], [-2.191, 6.429, 19.127], [-0.031, 6.433, 20.595], [2.128, 4.274, 20.596], [-2.191, 4.272, 20.596], [-0.032, 2.114, 20.595]]}, "structure_relaxed_in_r2scan": {"lattice_angstrom": [[4.319, 4.319, 0.0], [-4.319, 4.319, 0.0], [-0.007, -1.654, 36.788]], "species": ["V", "V", "V", "V", "V", "V", "V", "V", "V", "V", "V", "V", "As", "As", "As", "As", "In", "In", "As", "As", "In", "In", "As", "As", "In", "In", "As", "As", "In", "In", "As", "As", "In", "In", "As", "As", "In", "In", "As", "As", "In", "In", "As", "As", "As", "As", "V", "V", "V", "V", "V", "V", "V", "V", "V", "V", "V", "V", "V", "V", "V", "V", "V", "V", "V", "V", "V", "V", "V", "V"], "cartesian_positions_angstrom": [[2.158, 4.273, -14.915], [-0.005, 2.112, -14.919], [-0.007, 6.432, -14.925], [-2.16, 4.274, -14.905], [-2.155, 6.475, -13.475], [-2.154, 2.172, -13.474], [-4.311, 4.333, -13.51], [0.006, 4.333, -13.509], [2.165, 4.338, -12.092], [0.006, 6.497, -12.043], [-2.154, 4.338, -12.029], [0.005, 2.178, -12.043], [-2.154, 6.504, -10.821], [-2.154, 2.168, -10.817], [-4.316, 4.334, -10.821], [0.007, 4.334, -10.822], [3.586, 4.333, -8.196], [0.732, 4.333, -8.194], [0.001, 2.171, -6.875], [-0.001, 6.491, -6.875], [-2.16, 2.16, -5.344], [2.16, 2.16, -5.344], [-2.16, 4.319, -3.818], [2.16, 4.319, -3.818], [4.319, 4.319, -2.29], [0.0, 4.319, -2.29], [0.0, 2.16, -0.764], [0.0, 6.478, -0.764], [-2.16, 2.16, 0.764], [2.16, 2.16, 0.764], [-2.16, 4.319, 2.29], [2.16, 4.319, 2.29], [4.319, 4.319, 3.818], [0.0, 4.319, 3.818], [0.0, 2.16, 5.344], [0.0, 6.478, 5.344], [2.159, 6.46, 6.862], [-2.16, 6.46, 6.862], [-2.155, 4.297, 8.425], [2.163, 4.297, 8.424], [0.003, -0.101, 9.988], [0.004, 4.217, 9.99], [0.006, 6.322, 11.93], [0.004, 2.002, 11.93], [-2.152, 4.145, 12.108], [2.168, 4.145, 12.107], [2.168, 6.304, 13.225], [2.168, 1.986, 13.224], [0.006, 4.152, 13.242], [4.325, 4.151, 13.244], [-0.018, 1.966, 14.646], [-0.018, 6.285, 14.646], [-2.178, 4.13, 14.708], [2.141, 4.129, 14.708], [-2.22, 6.318, 16.074], [2.1, 6.32, 16.084], [-0.057, 4.157, 16.121], [-0.054, 8.475, 16.131], [-0.084, 2.109, 17.542], [-2.234, 4.272, 17.519], [2.085, 4.271, 17.519], [-0.086, 6.428, 17.542], [2.087, 6.618, 18.985], [-0.063, 8.785, 18.971], [-0.062, 4.466, 18.967], [-2.234, 6.62, 18.985], [-0.035, 6.817, 20.436], [2.122, 4.661, 20.415], [-2.196, 4.656, 20.416], [-0.04, 2.498, 20.436]]}}, {"contact_face": "(310)", "contact_strains_percent": [2.4, -2.9], "area_angstrom2": 56.0, "formula": "As26In21V53", "electron_barrier_eV": -0.34, "hole_barrier_eV": 0.59, "interface_energy_J_per_m2": 0.01, "rough_electron_barriers_at_the_semiconductors_upper_and_lower_faces_from_the_field_in_its_middle_eV": [-0.4, -0.29], "k_mesh": [6, 4, 1], "largest_force_eV_per_angstrom": 0.114, "relaxation_settled": true, "thickest_mixed_layer_angstrom": 1.1, "contact_atoms": 53, "contact_atoms_over_3.6_angstrom_from_the_semiconductors": 28, "structure_from_the_learned_potential": {"lattice_angstrom": [[4.319, 4.319, 0.0], [-8.638, 4.319, 0.0], [-0.39, 1.926, 35.373]], "species": ["V", "V", "V", "V", "V", "V", "V", "V", "V", "V", "V", "V", "V", "V", "V", "V", "As", "As", "As", "As", "In", "In", "In", "As", "As", "As", "In", "In", "In", "As", "As", "As", "In", "In", "In", "As", "As", "As", "In", "In", "In", "As", "As", "As", "In", "In", "In", "As", "As", "As", "In", "In", "In", "As", "As", "As", "In", "In", "In", "V", "As", "As", "As", "As", "V", "V", "V", "V", "V", "V", "V", "V", "V", "V", "V", "V", "V", "V", "V", "V", "V", "V", "V", "V", "V", "V", "V", "V", "V", "V", "V", "V", "V", "V", "V", "V", "V", "V", "V", "V"], "cartesian_positions_angstrom": [[-6.12, 6.037, -14.134], [-8.286, 3.87, -14.133], [-3.981, 1.731, -14.043], [-1.817, 3.889, -14.038], [0.176, 1.912, -13.146], [2.323, 4.054, -13.112], [-1.965, 6.209, -13.078], [-4.127, 4.037, -13.066], [-6.517, 4.26, -12.312], [-4.331, 6.417, -12.276], [-0.058, 4.301, -12.209], [-2.221, 2.125, -12.192], [1.99, 2.262, -11.271], [-0.172, 0.07, -11.215], [-4.512, 2.243, -11.11], [-2.327, 4.428, -10.98], [-4.86, 4.73, -10.598], [-0.395, 2.45, -10.62], [-2.63, 6.889, -10.57], [1.739, 4.662, -10.52], [-4.334, 8.603, -8.468], [-0.69, 4.332, -8.442], [-3.652, 4.303, -8.198], [-4.311, 6.485, -6.86], [-0.008, 2.177, -6.923], [-0.007, 6.423, -6.924], [-2.16, 2.16, -5.344], [-2.16, 6.478, -5.344], [2.16, 2.16, -5.344], [-2.16, 4.319, -3.818], [-6.478, 4.319, -3.818], [2.16, 4.319, -3.818], [-4.319, 8.638, -2.29], [0.0, 4.319, -2.29], [-4.319, 4.319, -2.29], [0.0, 2.16, -0.764], [-4.319, 2.16, -0.764], [-4.319, 6.478, -0.764], [-2.16, 6.478, 0.764], [-6.478, 6.478, 0.764], [-2.16, 2.16, 0.764], [-6.478, 4.319, 2.29], [2.16, 4.319, 2.29], [-2.16, 4.319, 2.29], [0.0, 4.319, 3.818], [-4.319, 4.319, 3.818], [0.0, 0.0, 3.818], [-4.319, 2.16, 5.344], [-4.319, 6.478, 5.344], [0.0, 2.16, 5.344], [-6.52, 6.514, 6.853], [-2.136, 2.177, 6.871], [-2.141, 6.473, 6.851], [-6.623, 4.302, 8.371], [2.209, 4.343, 8.401], [-2.079, 4.343, 8.527], [-4.502, 5.121, 9.613], [-4.361, 8.065, 10.006], [0.377, 5.205, 10.152], [-2.127, 3.617, 10.909], [-0.32, 1.752, 11.855], [-2.25, 5.897, 12.012], [-4.452, 3.708, 12.025], [1.953, 3.735, 12.038], [-4.739, 6.249, 12.445], [-6.916, 4.035, 12.527], [-2.664, 1.856, 12.653], [-0.453, 4.071, 12.665], [3.757, 4.203, 13.588], [1.538, 1.977, 13.598], [-2.766, 4.201, 13.765], [-0.604, 6.364, 13.786], [-5.146, 4.435, 14.508], [-2.988, 6.581, 14.505], [1.358, 4.389, 14.542], [-0.809, 2.224, 14.542], [-5.302, 6.741, 15.454], [-7.463, 4.57, 15.465], [-3.147, 2.423, 15.581], [-0.99, 4.577, 15.585], [3.126, 4.786, 16.448], [-1.222, 6.974, 16.51], [0.963, 2.622, 16.445], [-3.383, 4.818, 16.492], [0.758, 4.996, 17.458], [-3.568, 7.159, 17.437], [-1.404, 2.835, 17.46], [-5.724, 5.004, 17.434], [-1.604, 5.2, 18.43], [2.731, 3.026, 18.371], [-3.764, 3.042, 18.433], [0.571, 0.864, 18.371], [-3.944, 5.387, 19.375], [0.374, 3.224, 19.336], [-6.108, 3.228, 19.37], [-1.785, 1.064, 19.344], [-6.291, 5.577, 20.3], [-1.989, 3.431, 20.358], [-4.129, 7.731, 20.316], [0.167, 5.595, 20.342]]}, "structure_relaxed_in_r2scan": {"lattice_angstrom": [[4.319, 4.319, 0.0], [-8.638, 4.319, 0.0], [-0.397, 1.922, 35.286]], "species": ["V", "V", "V", "V", "V", "V", "V", "V", "V", "V", "V", "V", "V", "V", "V", "V", "As", "As", "As", "As", "In", "In", "In", "As", "As", "As", "In", "In", "In", "As", "As", "As", "In", "In", "In", "As", "As", "As", "In", "In", "In", "As", "As", "As", "In", "In", "In", "As", "As", "As", "In", "In", "In", "As", "As", "As", "In", "In", "In", "V", "As", "As", "As", "As", "V", "V", "V", "V", "V", "V", "V", "V", "V", "V", "V", "V", "V", "V", "V", "V", "V", "V", "V", "V", "V", "V", "V", "V", "V", "V", "V", "V", "V", "V", "V", "V", "V", "V", "V", "V"], "cartesian_positions_angstrom": [[-6.137, 6.047, -14.129], [-8.295, 3.885, -14.126], [-3.989, 1.751, -14.019], [-1.829, 3.901, -14.026], [0.168, 1.926, -13.147], [2.325, 4.059, -13.109], [-1.985, 6.23, -13.087], [-4.128, 4.04, -13.051], [-6.538, 4.28, -12.304], [-4.346, 6.427, -12.267], [-0.06, 4.31, -12.215], [-2.213, 2.111, -12.199], [2.003, 2.26, -11.253], [-0.166, 0.061, -11.202], [-4.518, 2.253, -11.154], [-2.332, 4.436, -11.045], [-4.858, 4.726, -10.556], [-0.384, 2.439, -10.614], [-2.62, 6.878, -10.55], [1.748, 4.65, -10.488], [-4.316, 8.609, -8.448], [-0.672, 4.35, -8.496], [-3.621, 4.283, -8.207], [-4.313, 6.467, -6.86], [-0.009, 2.205, -6.911], [-0.005, 6.423, -6.909], [-2.16, 2.16, -5.344], [-2.16, 6.478, -5.344], [2.16, 2.16, -5.344], [-2.16, 4.319, -3.818], [-6.478, 4.319, -3.818], [2.16, 4.319, -3.818], [-4.319, 8.638, -2.29], [0.0, 4.319, -2.29], [-4.319, 4.319, -2.29], [0.0, 2.16, -0.764], [-4.319, 2.16, -0.764], [-4.319, 6.478, -0.764], [-2.16, 6.478, 0.764], [-6.478, 6.478, 0.764], [-2.16, 2.16, 0.764], [-6.478, 4.319, 2.29], [2.16, 4.319, 2.29], [-2.16, 4.319, 2.29], [0.0, 4.319, 3.818], [-4.319, 4.319, 3.818], [0.0, 0.0, 3.818], [-4.319, 2.16, 5.344], [-4.319, 6.478, 5.344], [0.0, 2.16, 5.344], [-6.524, 6.497, 6.875], [-2.138, 2.163, 6.888], [-2.137, 6.46, 6.876], [-6.621, 4.29, 8.376], [2.217, 4.332, 8.416], [-2.099, 4.309, 8.522], [-4.51, 5.132, 9.626], [-4.346, 8.049, 10.047], [0.378, 5.21, 10.144], [-2.116, 3.628, 10.95], [-0.317, 1.78, 11.823], [-2.243, 5.924, 12.018], [-4.443, 3.706, 12.048], [1.958, 3.736, 12.023], [-4.726, 6.258, 12.506], [-6.912, 4.04, 12.576], [-2.652, 1.853, 12.665], [-0.435, 4.09, 12.703], [3.766, 4.226, 13.59], [1.527, 1.987, 13.614], [-2.758, 4.23, 13.788], [-0.586, 6.365, 13.82], [-5.132, 4.45, 14.533], [-2.984, 6.6, 14.526], [1.37, 4.391, 14.555], [-0.802, 2.226, 14.571], [-5.288, 6.743, 15.462], [-7.455, 4.585, 15.472], [-3.139, 2.427, 15.618], [-0.982, 4.583, 15.626], [3.148, 4.778, 16.419], [-1.225, 6.989, 16.509], [0.969, 2.614, 16.416], [-3.383, 4.824, 16.479], [0.752, 5.004, 17.446], [-3.567, 7.17, 17.406], [-1.417, 2.848, 17.439], [-5.724, 5.018, 17.399], [-1.62, 5.214, 18.421], [2.729, 3.022, 18.331], [-3.778, 3.047, 18.439], [0.578, 0.868, 18.312], [-3.948, 5.389, 19.361], [0.378, 3.214, 19.297], [-6.118, 3.238, 19.352], [-1.777, 1.043, 19.3], [-6.301, 5.581, 20.257], [-2.0, 3.434, 20.308], [-4.138, 7.736, 20.268], [0.154, 5.598, 20.311]]}}], "notes_on_the_results": {"notes": ["in cells 1 and 2 the two interfaces together are rich in the semiconductor's anions, as the search could choose among a face's endings and add atoms; a real contact with fewer to draw on could have another barrier", "at electron barriers under 0.11 eV the Fermi level is inside r²SCAN's own conduction band, whose electrons may hold the barrier up", "a negative interface energy may mean that the two crystals gain by reacting, or may come from where a free chemical potential was put in its range. The barrier is that of the arrangements found, and another search could give a different one", "the search could add or remove atoms at the chemical potentials given, as if from a reservoir, and the interface energy includes what that gained; had the two crystals been their only source, with pure elements left over, the same cells would give 0.26 J/m², or less if those elements reacted in turn"]}, "run_times": ["structure search with the learned potential PET-MAD, 7 runs (70 to 220 atoms): 255 to 1,047 s each on 16 vCPUs (AMD EPYC, Intel Xeon).", "r²SCAN relaxation in our DFT code, 2 runs (70 to 100 atoms): 126 to 208 s each on 16 vCPUs (AMD EPYC).", "r²SCAN single point in our DFT code (70 atoms): 181 s on 16 vCPUs (AMD EPYC).", "r²SCAN single point in our DFT code (100 atoms): 186 s on 16 vCPUs (AMD EPYC)."]}